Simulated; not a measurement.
{"formula": "Li8PtO6", "space_group": "R-3", "property": "effective masses", "method": {"name": "r²SCAN without spin–orbit coupling or phonons, as the bare bands' conductivity masses, averaged over each edge's carriers at 300 K", "program": "The DFT code and BoltzTraP2 26.3.1"}, "notes": ["A carrier's mass is the harmonic mean over directions.", "The distance to the next band is the least at one k-point, among the states within 0.1 eV of the edge.", "Coordinates of k are in the reciprocal axes of the conventional cell.", "The remaining notes are on the crystal's structure and ground state.", "In our tests on compounds of Rh, Ir, Pd, Pt or Au with oxygen or a halogen, the gap in r²SCAN was typically 30 to 50% narrower than HSE06's, which may itself be too wide."], "caution": "Some of these results are doubtful; see the notes after them.", "structure": {"cell": {"a": 5.391, "c": 14.95}, "sites": [["Li", "6c", 0, 0, 0.3424], ["Li", "18f", 0.0172, 0.3158, 0.2158], ["Pt", "3a", 0, 0, 0], ["O", "18f", 0.0122, 0.3168, 0.0803]], "relaxed_in": "r²SCAN", "starting_structure": "a calculated one from the Materials Project"}, "values": {"electron_mass_mₑ": 3.5, "electron_masses_by_direction_mₑ": {"in the ab plane": 3.8, "along c": 3.1}, "electron_density_of_states_mass_mₑ": 7.4, "effective_density_of_conduction_states_at_300_K_per_cm3": 5.1e+20, "conduction_bottom_at": "zone-boundary point k = (0, 0.5, 1)", "distance_to_the_next_conduction_band_eV": 0.21, "hole_mass_mₑ": 2.8, "hole_masses_by_direction_mₑ": {"in the ab plane": 3.1, "along c": 2.4}, "hole_density_of_states_mass_mₑ": 6.5, "effective_density_of_valence_states_at_300_K_per_cm3": 4.2e+20, "valence_top_at": "zone-boundary point k = (0, 0.5, 1)", "distance_to_the_next_valence_band_eV": 0.16}, "ground_state": {"method": "r²SCAN", "program": "dft", "energy_above_hull_meV_per_atom": 0, "magnetic_order": "none"}, "notes_on_the_results": {"on_the_method": {"known_error": "We have no test on bands as narrow as its electrons', whose masses depend strongly on the functional, and whose real carriers often hop as small polarons."}}, "run_times": {"this_property": ["r²SCAN single point with band energies, 2 runs (15 atoms, 81 k-points): 10 s (bands at 74 k-points) and 10 s (bands at 90 k-points) on 4 vCPUs (AMD EPYC).", "r²SCAN single point with band energies, 3 runs (15 atoms, 81 k-points): from 8 s (bands at 280 k-points) to 10 s (bands at 320 k-points) on 16 vCPUs (AMD EPYC), summing to 28 s.", "BoltzTraP2, band interpolation and Boltzmann transport (15 atoms, 5 bands, 424 irreducible k-points): 9 s on 4 vCPUs (AMD EPYC).", "Together these used 9.4 vCPU-minutes."]}}